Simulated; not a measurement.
{"formula": "SrMg2VF8", "space_group": "Cmmm", "property": "refractive index and optical absorption", "method": {"name": "r²SCAN+U by independent particles, moved to HSE06's gap, without excitons, local fields, phonons or spin–orbit coupling", "program": "dft", "known_error": "We have no test on magnets, and in our tests on 54 other crystals with direct gaps over 1.2 eV, it missed the refractive index measured below the gap by 3% on average."}, "notes": ["In a magnet one shift for all transitions is crude, and those within an ion's own shell, which colour many such crystals, are missing.", "The onsets share the error of HSE06's gap. In our tests on 44 magnetic insulators of 3d metals, HSE06 missed the measured gap, mostly an edge of absorption, by 0.7 eV on average, and was usually too wide.", "The remaining notes are on the crystal's structure and ground state.", "In our tests on five chlorides and bromides, the gap in r²SCAN with a U was up to 1.5 eV too narrow. We have tested no fluoride, whose gap may be several eV too narrow.", "r²SCAN+U can choose the wrong magnetic order, or give one to a crystal that really has none."], "caution": "The crystal's structure or ground state is in some doubt; see the notes after the results.", "values": {"refractive_index_at_long_wavelengths": 1.44, "electronic_permittivity": 2.08, "refractive_index_at_589_nm": 1.45, "refractive_index_at_589_nm_by_polarisation": {"along a": 1.44, "along b": 1.44, "along c": 1.47}, "birefringence_at_long_wavelengths": 0.033, "birefringence_at_589_nm": 0.035, "abbe_number": 88, "onset_of_direct_absorption_at_1_per_μm_eV": 6.57, "onset_above_band_gap_eV": 2.76, "onset_of_direct_absorption_at_10_per_μm_eV": 6.9, "direct_absorption_at_589_nm_per_μm": 0, "efficiency_of_an_ideal_solar_cell_0.5_μm_thick_by_direct_absorption_percent": 0.0}, "structure": {"cell": {"a": 6.919, "b": 7.05, "c": 6.487}, "sites": [["Sr", "2a", 0, 0, 0], ["Mg", "4l", 0, 0.5, 0.2615], ["V", "2d", 0, 0, 0.5], ["F", "4i", 0, 0.3318, 0], ["F", "4j", 0, 0.3058, 0.5], ["F", "8o", 0.2186, 0, 0.28]], "relaxed_in": "r²SCAN+U (U = 1 eV on V)", "starting_structure": "a calculated one from the Alexandria database"}, "ground_state": {"method": "r²SCAN+U", "program": "dft", "energy_above_hull_meV_per_atom": 86, "magnetic_order": "ferromagnetic", "kind_of_order_is_decided_in_this_method": false}, "notes_on_the_results": {"notes": ["Every transition is moved up by 1.02 eV, which makes the least direct gap 3.82 eV, as in HSE06. That is also its band gap, to within 0.02 eV.", "The transition across r²SCAN+U's least direct gap, at Γ, is forbidden or nearly so: its Kane energy 2|p|²/m is under 0.01 eV. No transition at that point up to 3.0 eV higher has a mean Kane energy of 1 eV.", "Direct absorption that is under 1 per μm, but can still matter in a thick piece, begins at the least direct gap of 3.82 eV.", "Some polarisation reaches 1 per μm at 6.43 eV, and each has done so by 6.87 eV. But they don't all reach it at once until 8.63 eV. By axis, it is first reached at 6.77 eV along a, 6.86 eV along b and 6.43 eV along c.", "Up to 11 eV, the mean ε₂, smoothed by 0.1 eV, has a peak of 0.54 at 7.0 eV.", "The remaining notes are on the crystal's structure and ground state.", "The magnetic order is undecided, since the lowest states are too close to rank with confidence.", "The gap depends on the order: in r²SCAN+U and on the same k-points, another state, with opposed spins and no net moment, has a gap that is 0.09 eV wider."]}, "run_times": {"this_property": ["HSE06 single point with band energies (12 atoms, 54 k-points, bands at 5 k-points, spin-polarised): 22 s on 16 vCPUs (AMD EPYC).", "r²SCAN+U single point with independent-particle optics (12 atoms, 256 k-points, 97 bands, k·p interpolation between the k-points, spin-polarised): 89 s on 4 vCPUs (AMD EPYC).", "r²SCAN+U single point with independent-particle optics (12 atoms, 256 k-points, 1 k-point for the optics, 30 empty bands, spin-polarised): 50 s on 4 vCPUs (AMD EPYC).", "Together these used 15 vCPU-minutes."]}}